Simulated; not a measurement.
{"formula": "K3SrAc2O6", "space_group": "C2/m", "property": "relaxed structure and formation energy", "method": {"name": "r²SCAN", "program": "our DFT code", "known_error": "On oxides and halides in our tests, it missed measured formation enthalpies by 0.07 eV per atom and volumes by 1% on average."}, "notes": ["A learned potential took the relaxation's first steps, and DFT finished it. No distortion of lower symmetry was looked for, except any that an order of spins or orbitals brings, so the crystal may be unstable against one.", "The values with spin–orbit coupling rest on a further run, with no atom moved and the spins started along c. All the others leave it out. In our tests on six compounds, our DFT code and VASP differed by 0.01 eV per atom on average in the coupling's effect on the formation energy.", "The hull is built from a list of measured and predicted phases of these elements, in the same method. Most of those were relaxed by a learned potential and then loosely by DFT, which in a few left the potential's cell as it was.", "The states at the Fermi level are averaged over about 0.1 eV.", "A label such as K1 counts that element's sites, in the structure's order.", "The formation energy is relative to bcc K, fcc Sr (ferromagnetic in r²SCAN, unlike the real metal; the moments lower that metal by about 8 meV per Sr atom), fcc Ac and O₂ molecules.", "Our list of phases has no other structure of this formula, so none was compared.", "Actinium has no stable isotope, so this crystal is radioactive.", "r²SCAN can give a metal moments that are too large, or that the real one lacks, and can choose the wrong order."], "caution": "Some of these results are doubtful; see the notes after them.", "values": {"formation_energy_eV_per_atom": -2.492, "energy_above_hull_meV_per_atom": 51, "cohesive_energy_eV_per_atom": 4.86, "band_gap_eV": 0.0, "states_at_fermi_level_per_eV_per_atom": 0.46, "unenhanced_sommerfeld_coefficient_mJ_per_K2_per_mol_of_atoms": 1.09, "density_g_per_cm3": 5.36, "volume_Å3_per_atom": 19.5, "magnetic_order": "ferromagnetic", "kind_of_order_is_decided_in_this_method": false, "net_moment_μB_per_formula_unit": 1.0, "formation_energy_with_spin_orbit_eV_per_atom": -2.503, "band_gap_with_spin_orbit_eV": 0.0, "states_at_fermi_level_with_spin_orbit_per_eV_per_atom": 0.41, "dimensions_of_bonding": 3, "is_polar": false, "nearest_neighbours_Å": {"Ac–O": 2.45, "Sr–O": 2.53, "K–O": 2.8}, "neighbours": {"K1": "6 O (2 at 2.80 and 4 at 2.89 Å) [KO₆ octahedron, angles 81 to 99°]", "K2": "6 O (2 at 2.87, 2 at 2.88 and 2 at 2.90 Å) [KO₆ octahedron, angles 81 to 100°]", "Sr": "6 O (2 at 2.53 and 4 at 2.59 Å) [SrO₆ octahedron, angles 82 to 98°]", "Ac": "6 O (2 at 2.45, 2 at 2.51 and 2 at 2.58 Å) [AcO₆ octahedron, angles 82 to 97°]", "O1": "2 Ac at 2.51 Å, 1 Sr at 2.53 Å and 3 K (1 at 2.80 and 2 at 2.87 Å)", "O2": "2 Ac at 2.45 and 2.58 Å, 1 Sr at 2.59 Å and 3 K (1 at 2.88, 1 at 2.89 and 1 at 2.90 Å)"}, "shortest_distances_of_other_pairs_Å": {"K–K": 3.69, "Sr–Ac": 3.76, "Ac–Ac": 3.78, "K–Sr": 3.78, "K–Ac": 3.8}, "lowest_mixture_of_other_formulas": [{"formula": "KAcO2", "space_group": "R-3m", "share_of_atoms": 0.667, "formation_energy_eV_per_atom": -2.775, "structure_is_by_analogy": true}, {"formula": "K2O2", "space_group": "Cmce", "share_of_atoms": 0.167, "formation_energy_eV_per_atom": -1.18, "structure_is_from": "the Materials Project"}, {"formula": "SrO", "space_group": "Fm-3m", "share_of_atoms": 0.167, "formation_energy_eV_per_atom": -2.976, "structure_is_from": "the Materials Project"}], "energy_above_that_mixture_meV_per_atom": 51}, "structure": {"cell": {"a": 6.501, "b": 11.49, "c": 6.598, "beta": 108.24}, "sites": [["K", "2a", 0, 0, 0], ["K", "4g", 0, 0.3396, 0], ["Sr", "2d", 0, 0.5, 0.5], ["Ac", "4h", 0, 0.1643, 0.5], ["O", "4i", 0.2268, 0, 0.7021], ["O", "8j", 0.2426, 0.3312, 0.703]], "relaxed_in": "r²SCAN", "before_relaxation": {"source": "a calculated one from the Alexandria database", "space_group": "C2/m", "cell": {"a": 6.599, "b": 11.445, "c": 6.73, "beta": 109}, "sites": [["K", "2a", 0, 0, 0], ["K", "4g", 0, 0.3375, 0], ["Sr", "2d", 0, 0.5, 0.5], ["Ac", "4h", 0, 0.1667, 0.5], ["O", "4i", 0.224, 0, 0.7], ["O", "8j", 0.2384, 0.3287, 0.7]]}}, "notes_on_the_results": {"notes": ["Through its 6 O, Sr shares edges with 6 Ac. Through its 6 O, Ac shares edges with 3 Sr and 3 Ac. That count leaves out K.", "The magnetic order is undecided, since the lowest states are too close to rank with confidence.", "Its Fermi level lies about 0.2 eV below a gap of about 3.8 eV, with 1 hole between them for every 12 atoms. The crystal's carriers and moments are those of holes in its anions' p bands. A functional without exact exchange spreads such holes too far, and so can a hybrid on the same symmetric structure. A real crystal would probably trap them, on single anions or in bonds between two, and not be a magnetic metal."]}, "run_times": {"relaxation_and_ground_state": ["The learned potential PET-MAD, first guess at the structure, which DFT may not use (12 atoms): 9 s on 4 vCPUs (AMD EPYC).", "Our DFT code, r²SCAN single point, 2 runs (12 atoms): 12 s (5×5×5 k-mesh, light settings) and 22 s (36 k-points, spin-polarised) on 4 vCPUs (AMD EPYC).", "Our DFT code, r²SCAN single point, 27 runs (spin-polarised): from 11 s (12 atoms, 150 k-points, light settings) to 2.8 min (48 atoms, 40 k-points, light settings) on 16 vCPUs, summing to 20 min.", "Our DFT code, r²SCAN relaxation (12 atoms, 180 k-points, spin-polarised, 15 steps): 3.0 min on 16 vCPUs (AMD EPYC).", "Our DFT code, r²SCAN single point with band energies, 2 runs (12 atoms, 8×8×8 k-mesh, spin-polarised): 87 s (bands at 13 k-points) and 2.7 min (bands at 282 k-points) on 16 vCPUs (Intel Xeon).", "Our DFT code, r²SCAN single point with density of states (12 atoms, 100 k-points, 800-point k-mesh for the density of states, spin-polarised): 32 s on 16 vCPUs (AMD EPYC).", "Our DFT code, r²SCAN+SOC single point with density of states (12 atoms, 100 k-points, 800-point k-mesh for the density of states): 4.8 min on 16 vCPUs (Intel Xeon).", "Together these used 8.8 vCPU-hours."]}}